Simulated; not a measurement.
{"formula": "Cs2HfF6", "space_group": "P-3m1", "property": "the electronic and static permittivities, Born charges and optical vibrations at Γ", "method": {"name": "the dielectric response, starting from the crystal as relaxed in RPBE", "program": "our DFT code", "run_in": "RPBE", "as_run": ["Our DFT code calculated the response to a field and the vibrations at Γ by perturbation theory in RPBE, for the relaxed crystal."], "by_quantity": ["birefringence: RPBE, of the electrons alone, at long wavelengths; in size", "refractive index: RPBE, of the electrons alone, at long wavelengths"], "in_general": "Perturbation theory gives the electronic permittivity and, except in most magnets, the Born charges. Where it can't take the ground state's functional, another stands in. Harmonic vibrations give the ions' part. Against measurements, r²SCAN's electronic permittivity was typically 5% off (HSE06's 2%), at worst 31% high or 66% low, and the top frequency 3%. Across 120 crystals, r²SCAN's static permittivity was typically 4% off below 20, and 21% above. Our DFT code gives the electrons' response and force constants. A repeat uses VASP. Our own scripts take slopes where runs give only forces or Berry phases, impose symmetry and sum rules, find the modes, and apply Gonze and Lee's formulas."}, "notes": ["Our DFT code calculated the response to a field and the vibrations at Γ by perturbation theory in RPBE, for the relaxed crystal."], "caution": "Some of these results are doubtful; see the notes after them.", "structure": {"cell": {"a": 6.713, "c": 5.485}, "sites": [["Cs", "2d", "1/3", "2/3", 0.3049], ["Hf", "1a", 0, 0, 0], ["F", "6i", 0.1456, 0.8544, 0.7928]], "relaxed_in": "RPBE", "starting_structure": "a measured one from the Crystallography Open Database"}, "values": {"electronic_permittivity": 2.05, "static_permittivity": null, "refractive_index": 1.431, "birefringence": 0.022, "lowest_optical_vibration_at_Γ_in_cm⁻¹": 24, "highest_vibration_at_Γ_without_the_longitudinal_shift_in_cm⁻¹": 539, "highest_vibration_at_Γ_with_the_longitudinal_shift_in_cm⁻¹": 539}, "notes_on_the_results": {"notes": ["Electronic permittivity ε∞, with the ions held: 2.07 in the plane of a and b and 2.00 along c, with a mean of 2.05. Well below the gap and above the vibrations, the mean gives a refractive index of 1.431, and the birefringence is 0.022, with the lower index for a field along c.", "Born charges in e, as means over directions: Cs +1.30, Hf +4.14, F −1.12 (principal values −1.79, −0.85 and −0.73).", "The static permittivity is too unsure to count as a result. It rests on a polar vibration so soft, at 24 cm⁻¹, that a small error in the forces would change it by more than a fifth. As calculated, the static permittivity would be 11.4 in the plane of a and b and 23.8 along c, with a mean of 15.5. The polar vibrations' mean frequency, weighted by what each adds and taken over inverse squares, is only roughly 31 cm⁻¹.", "Optical vibrations at Γ, without the longitudinal shift, in cm⁻¹: 24*, 27, 35, 45* (×2), 47 (×2), 51 (×2), 124* (×2), 133, 174*, 195* (×2), 226 (×2), 235, 426*, 428* (×2), 434 (×2), 539. Those marked * are infrared-active. The lowest one's kinetic energy is 52% Cs, 27% Hf and 21% F, and the highest one's 100% F. With the field that a long polar wave brings, the polar vibrations reach 485 cm⁻¹ at most, so the highest frequency is still the 539 of one that isn't polar."], "on_the_method": {"caveats": ["The static permittivity is too unsure to count as a result. It rests on a polar vibration so soft, at 24 cm⁻¹, that a small error in the forces would change it by more than a fifth."]}}, "run_times": {"this_calculation": ["Our DFT code, RPBE DFPT Γ-point phonons, permittivity and Born charges with their ground state (9 atoms, 60 k-points): 2.9 min on 4 vCPUs (Intel Xeon)."]}}